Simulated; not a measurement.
{"formula": "SrRhNpO6", "space_group": "P-31c", "property": "magnetic ground state among collinear orders", "method": {"name": "r²SCAN", "program": "dft", "known_error": "On compounds of Ce, Yb and the actinides in our tests, it told rightly whether a magnet has a net moment or is an antiferromagnet in 29 of 41, and gave moments to 30 of 43 that have no magnetic order."}, "notes": ["The values leave out spin–orbit coupling.", "The ground state's two gaps alone don't show whether spin–orbit coupling has inverted the bands.", "Where empty 5f levels set the gap, that in r²SCAN can be far narrower than a hybrid functional's, and we haven't tested it against measurement.", "With spin–orbit coupling a gap in r²SCAN is usually too narrow, unless the bands are inverted, so it needn't be nearer the real one than the gap without."], "values": {"magnetic_order": "none", "kind_of_order_is_decided_in_this_method": true, "net_moment_μB_per_formula_unit": 0.0}, "structure": {"cell": {"a": 5.224, "c": 11.218}, "sites": [["Sr", "2b", 0, 0, 0], ["Rh", "2c", "1/3", "2/3", 0.25], ["Np", "2d", "2/3", "1/3", 0.25], ["O", "12i", -0.0014, 0.3573, 0.6486]], "relaxed_in": "r²SCAN", "starting_structure": "a calculated one from the Alexandria database"}, "ground_state": {"method": "r²SCAN", "program": "dft", "energy_above_hull_meV_per_atom": 116}, "notes_on_the_results": {"notes": ["No lower state came from starting with parallel or opposed spins."]}}